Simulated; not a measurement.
{"formula": "LiCu3TiS4", "space_group": "P-43m", "property": "the gap in a hybrid made for molecules, with unscreened exchange at long range", "method": {"name": "a long-range corrected hybrid, starting from the crystal as relaxed in r²SCAN", "program": "dft", "settings": {"hybrid": "LC-wPBE"}, "run_in": "LC-ωPBE", "as_run": ["The DFT code calculated the crystal as relaxed in r²SCAN, with no atom moved, in LC-ωPBE, which has no exact exchange at short range and 100% at long range, on PBE."], "in_general": "CAM-B3LYP (Yanai et al., 2004) and LC-ωPBE (Vydrov and Scuseria, 2006) lack a crystal's screening. Spin–orbit coupling and zero-point motion are left out. Allowing for those, in our tests CAM-B3LYP's gaps were 1 to 3 eV too wide in semiconductors and main-group oxides, and LC-ωPBE's 4 to 5, reaching 5 and 7 with partly filled d shells. CAM-B3LYP was within about 1 eV in alkali halides and alkaline-earth fluorides. The DFT code gives the levels and the moments. Our own scripts find the band edges, taking levels between the k-mesh's points from a like hybrid of shorter range."}, "notes": ["The DFT code calculated the crystal as relaxed in r²SCAN, with no atom moved, in LC-ωPBE, which has no exact exchange at short range and 100% at long range, on PBE."], "values": {"band_gap_by_LC-ωPBE_in_eV": 7.31}, "structure": {"cell": {"a": 5.475}, "sites": [["Li", "1a", 0, 0, 0], ["Cu", "3c", 0, 0.5, 0.5], ["Ti", "1b", 0.5, 0.5, 0.5], ["S", "4e", 0.2603, 0.2603, 0.2603]], "relaxed_in": "r²SCAN", "starting_structure": "a calculated one, made by putting other elements into a structure from the Materials Project or the Crystallography Open Database and relaxing it with the learned potential PET-OMat"}, "notes_on_the_results": {"notes": ["Band gap (LC-ωPBE): 7.31 eV, indirect, from R to X. The least direct gap is 7.82 eV, at a point near k = (0.5, 0.5, 0.29). r²SCAN's own gap is 1.72 eV, and its least direct gap is 2.12 eV. Here k is in the reciprocal axes of the conventional cell."]}, "run_times": {"this_calculation": ["LC-ωPBE single point (9 atoms, 54 k-points): 26 s on 16 vCPUs (AMD EPYC).", "The DFT code, double-range-separated hybrid single point with band energies (9 atoms, 54 k-points, bands at 5 k-points): 65 s on 16 vCPUs (AMD EPYC).", "Together these used 24 vCPU-minutes."]}}